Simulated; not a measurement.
{"formula": "YNi5Zn7", "space_group": "Imm2", "property": "Bader charges", "method": {"name": "r²SCAN, with Bader's analysis of the density", "program": "our DFT code", "known_error": "In our tests on over 100 crystals, our DFT code's and VASP's mean charges of an element differed by 0.01 e in the median, and by about 0.3 e at most, in perchlorates, where our DFT code's match a calculation with all the electrons."}, "notes": ["Sites are numbered by element in the order of the structure's list, and are given only where an element's atoms differ by 0.05 e or more.", "A Bader charge is not an oxidation state: in a salt it's usually smaller, and in an alloy it also counts how the atoms share the space.", "Our own script averages the atoms' charges, and gives any maximum of the density on a bond between two like atoms of a non-metal or metalloid to those atoms.", "Electrons between the atoms, as in an electride, count as an atom's unless the density has a maximum there."], "values": {"mean_charges_e": {"Y": 1.71, "Ni": -0.4, "Zn": 0.04}, "charges_of_unlike_sites_e": {"Zn1": 0.06, "Zn2": 0.11, "Zn3": -0.03, "Zn4": 0.0, "Zn5": 0.08}, "mean_basin_volumes_Å3": {"Y": 14.5, "Ni": 13.1, "Zn": 13.5}}, "structure": {"cell": {"a": 4.949, "b": 8.431, "c": 8.367}, "sites": [["Y", "2a", 0, 0, 0], ["Ni", "2b", 0, 0.5, 0.2906], ["Ni", "8e", 0.2488, 0.2497, 0.7671], ["Zn", "2a", 0, 0, 0.3509], ["Zn", "2a", 0, 0, 0.6646], ["Zn", "2b", 0, 0.5, 0.7427], ["Zn", "4d", 0, 0.2846, 0.5137], ["Zn", "4d", 0, 0.3474, 0.0254]], "relaxed_in": "r²SCAN", "starting_structure": "a calculated one from the Alexandria database"}, "ground_state": {"method": "r²SCAN", "program": "our DFT code", "energy_above_hull_meV_per_atom": 24, "magnetic_order": "none"}, "run_times": {"this_property": ["Our DFT code, r²SCAN single point with Bader charges (13 atoms, 500 k-points): 29 s on 16 vCPUs (AMD EPYC)."]}}